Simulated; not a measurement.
{"formula": "PrZn", "space_group": "Pm-3m", "property": "optical response and colour of a metal", "method": {"name": "r²SCAN", "program": "our DFT code", "known_error": "In our tests on 21 metals, its reflectance near 633 nm missed the measured one by 4 percentage points in the median, but by 19 to 28 in copper, TiN and AuAl₂, and in an earlier test by 38 in VN."}, "notes": ["The spectrum is that of independent particles, without local fields or spin–orbit coupling. The free electrons' damping isn't calculated, but taken as 0.1 eV. The transitions between bands are smeared by 0.1 eV, and their lifetimes, which would smooth peaks and dips, are left out.", "A reflectance is a flat surface's at normal incidence, and the colour is that of its mirror reflection in daylight. They and ε are means over polarisations. The film is free-standing and has that mean ε, and the sunlight is AM1.5G. The sphere is far smaller than the wavelength, and a value for a range is a mean over photon energy.", "The 4f electrons of Pr are held in the core, so every transition from or to them is missing.", "The lowest plasmon is taken as the first energy at which ε₁ rises through zero with an ε₂ under 2, or under 5 if that zero is sharp. The strongest peak of energy loss can lie far higher. Over 8 eV ε₁ often grazes zero, so the plasmon can be many eV wide, and another zero could have counted. Its energy hasn't been tested against measurement.", "The remaining notes are on the crystal's structure and ground state.", "Pr is calculated as trivalent, with its 4f electrons held in the core, so their moment and levels are left out. Its PAW file is pslibrary's, regenerated with an added f projector that was set by agreement with VASP."], "values": {"unscreened_plasma_energy_of_free_electrons_eV": 4.43, "lowest_plasmon_eV": 12.03, "interband_onset_eV": null, "reflectance_percent": {"450 nm": 54, "550 nm": 55, "633 nm": 56, "650 nm": 57}, "permittivity_at_633_nm": {"ε1": -2.2, "ε2": 20}, "interband_ε2": {"0.5 eV": 27, "0.75 eV": 24, "1 eV": 23, "1.25 eV": 29, "1.5 eV": 29, "2 eV": 20, "3 eV": 12, "5 eV": 4.6}, "plasmonic_quality_−ε1/ε2_at_633_nm": 0.11, "colour_CIELAB": {"L*": 79, "a*": -1, "b*": 1, "C*": 1}, "sunlight_absorbed_by_an_opaque_piece_percent": 42, "daylight_through_a_10_nm_film_percent": 22, "absorption_of_a_small_sphere_in_water_um2_per_um3": {"400 to 700 nm": 16, "700 to 1350 nm": 5.1}, "mean_interband_ε2_from_800_to_2500_nm": 26}, "structure": {"cell": {"a": 3.701}, "sites": [["Pr", "1a", 0, 0, 0], ["Zn", "1b", 0.5, 0.5, 0.5]], "relaxed_in": "r²SCAN", "starting_structure": "a measured one from the Crystallography Open Database"}, "ground_state": {"method": "r²SCAN", "program": "our DFT code", "energy_above_hull_meV_per_atom": 0, "magnetic_order_without_4f_moments": "none"}, "notes_on_the_results": {"notes": ["The mean ε₁ first rises through zero at 0.93 eV, but with an ε₂ of 25 that is too damped to count as a plasmon. The lowest zero that is sharp, or has little loss, is the plasmon at 12.03 eV.", "Up to 8 eV, the mean ε₂ of the transitions between bands has a local peak of 31 at 1.4 eV. It is already over 1 at 0.3 eV, the lowest energy that is looked at, so no onset is given. A clear window, in which it stays under 1 just above the plasmon, is looked for only where the plasmon lies under 5 eV.", "The absorption of a small sphere of it in water has no strong, clear peak between 0.5 and 5 eV, but rises to 116 μm² per μm³ by 5 eV. The sphere's plasmon needs ε₁ near −3.5 and a small ε₂."]}, "run_times": {"this_property": ["Our DFT code, r²SCAN single point with independent-particle optics (2 atoms, 1,372 k-points, 20 empty bands): 12 s on 4 vCPUs (AMD EPYC)."]}}